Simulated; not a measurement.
{"formula": "KBiCdCl6", "space_group": "P-31c", "property": "effective masses", "method": {"name": "r²SCAN+rVV10 without spin–orbit coupling or phonons, as the bare bands' conductivity masses, averaged over each edge's carriers at 300 K", "program": "The DFT code and BoltzTraP2 26.3.1"}, "notes": ["A carrier's mass is the harmonic mean over directions.", "The distance to the next band is the least at one k-point, among the states within 0.1 eV of the edge.", "Spin–orbit coupling on its heavy atoms can change the masses markedly.", "The remaining notes are on the crystal's structure and ground state.", "Without spin–orbit coupling, the gap in r²SCAN+rVV10 of a compound of Pb, Bi or Po can be far wider than the real one, as it is in PbTe and Bi₂Te₃.", "With spin–orbit coupling a gap in r²SCAN+rVV10 is usually too narrow, so it needn't be nearer the real one than the gap without."], "caution": "Some of these results are doubtful; see the notes after them.", "values": {"electron_mass_mₑ": 1.4, "electron_masses_by_direction_mₑ": {"in the ab plane": 1.0, "along c": 6.2}, "electron_density_of_states_mass_mₑ": 2.1, "effective_density_of_conduction_states_at_300_K_per_cm3": 7.4e+19, "conduction_bottom_at": "Γ", "distance_to_the_next_conduction_band_eV": 0.0, "hole_mass_mₑ": 20, "hole_masses_by_direction_mₑ": {"in the ab plane": 19, "along c": 22}, "hole_density_of_states_mass_mₑ": 19, "effective_density_of_valence_states_at_300_K_per_cm3": 2.1e+21, "valence_top_at": "M", "distance_to_the_next_valence_band_eV": 0.0}, "structure": {"cell": {"a": 6.936, "c": 13.066}, "sites": [["K", "2b", 0, 0, 0], ["Bi", "2c", "1/3", "2/3", 0.25], ["Cd", "2d", "2/3", "1/3", 0.25], ["Cl", "12i", 0.0097, 0.3728, 0.6334]], "relaxed_in": "r²SCAN+rVV10", "starting_structure": "a calculated one from the Alexandria database"}, "ground_state": {"method": "r²SCAN+rVV10", "program": "dft", "energy_above_hull_meV_per_atom": 20, "magnetic_order": "none"}, "notes_on_the_results": {"notes": ["With spin–orbit coupling the conduction bottom is at H, so the electrons' masses may differ from these."], "on_the_method": {"known_error": "We have no test on bands as narrow as its holes', whose masses depend strongly on the functional, and whose real carriers often hop as small polarons."}}, "run_times": {"this_property": ["r²SCAN+rVV10 single point with band energies, 5 runs (18 atoms, 32 k-points): from 5 s (bands at 12 k-points) to 50 s (bands at 320 k-points) on 16 vCPUs (AMD EPYC), summing to 1.8 min.", "r²SCAN+rVV10 single point with band energies (18 atoms, 32 k-points, bands at 1 k-point): 25 s on 4 vCPUs (Intel Xeon).", "BoltzTraP2, band interpolation and Boltzmann transport (18 atoms, 8 bands, 58 irreducible k-points): 3 s on 4 vCPUs (AMD EPYC).", "Together these used 30 vCPU-minutes."]}}